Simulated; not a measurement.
{"formula": "AgInSnTe4", "space_group": "I-4", "property": "piezoelectric response", "method": {"name": "r²SCAN+rVV10, from the Berry phases and stresses of strained cells, the Born charges and the vibrations at Γ, at 0 K, with the response to a field in r²SCAN", "program": "dft", "known_error": "In our tests of r²SCAN on three crystals like wurtzite, d₃₃ was 2 to 20% from the measured one, and a soft crystal's coefficients, or those whose electrons' and atoms' parts largely cancel, can be much further off."}, "notes": ["The coefficients are the independent ones of one domain, in Voigt's notation, with x along a and y in the plane of a and b. e is for a held strain, and d for a free crystal. Both change sign in the inverted crystal.", "The values leave out spin–orbit coupling.", "The remaining notes are on the crystal's structure and ground state.", "r²SCAN+rVV10 puts Cu's and Ag's filled d levels too high, so such a compound's gap is typically 0.6 to 1.1 eV too narrow, and can close.", "With spin–orbit coupling a gap in r²SCAN+rVV10 is usually too narrow, so it needn't be nearer the real one than the gap without."], "values": {"largest_longitudinal_e_C_per_m2": 0.2, "largest_longitudinal_d_pC_per_N": 5.7, "largest_shear_d_pC_per_N": 13.4, "size_of_hydrostatic_d_pC_per_N": 0.0, "largest_longitudinal_g_mV_m_per_N": 47.7, "largest_thickness_coupling_k2_percent": 0.6, "largest_shear_thickness_coupling_k2_percent": 1.4, "largest_clamped_film_e31f_C_per_m2": 0.19, "largest_harvesting_figure_GPa": 0.3, "e_C_per_m2": {"e14": 0.12, "e15": 0.12, "e31": 0.1, "e36": 0.16}, "d_pC_per_N": {"d14": 5.6, "d15": 5.9, "d31": 5.5, "d36": 7.5}, "elastic_constants_GPa": {"C11": 40.9, "C12": 22.6, "C13": 23.9, "C33": 42.1, "C44": 20.6, "C66": 21.6, "C16": 0.2}}, "structure": {"cell": {"a": 6.244, "c": 12.245}, "sites": [["Ag", "2a", 0, 0, 0], ["In", "2c", 0, 0.5, 0.25], ["Sn", "2b", 0, 0, 0.5], ["Te", "8g", 0.2207, 0.2768, 0.6371]], "relaxed_in": "r²SCAN+rVV10", "starting_structure": "a guess, made by putting other elements into another crystal's structure, and relaxing or resizing it with learned potentials"}, "ground_state": {"method": "r²SCAN+rVV10", "program": "dft", "energy_above_hull_meV_per_atom": 5, "magnetic_order": "none"}, "notes_on_the_results": {"notes": ["The longitudinal e is largest in size along (x, y, z) = (0.74, 0.34, 0.58), at +0.20 C/m². Of that, −0.30 comes from the electrons with the atoms held, and +0.50 from the atoms' shifts.", "A plate's most nearly longitudinal thickness vibration has a coupling k² of up to 0.6%, with the plate's normal along (x, y, z) = (−0.30, 0.79, 0.54). Along it, the static permittivity with the cell held is 13.3, and the stiffness against stretching is 54 GPa. A shear thickness vibration's k² is up to 1.4%, with the normal along (x, y, z) = (0.28, 0.65, 0.70). Its motion is along (x, y, z) = (0.94, −0.26, −0.23), with an e of 0.17 C/m² in size and a stiffness at zero field of 18.3 GPa. The static permittivity along that normal is 13.5.", "In a film that its substrate holds in the plane, the transverse coefficient e₃₁,f, which is the charge on its faces for a stretch in the plane, is up to 0.19 C/m² in size, with the film's normal along c. With that normal, e₃₁,f is −0.19 C/m² for a stretch along (x, y, z) = (−0.48, 0.87, 0.00), against +0.19 for one across that. Of the −0.19, +0.33 comes from the electrons with the atoms held, and −0.52 from the atoms' shifts, to which the vibration at 147 cm⁻¹ (58% Te and 42% In, by kinetic energy) gives −0.32. The harvesting figure e₃₁,f²/ε is up to 0.30 GPa, with the normal along c, where the film's relative permittivity is 14.2.", "In size, the largest longitudinal d is 5.7 pC/N, along (x, y, z) = (−0.27, 0.77, 0.58). The largest voltage coefficient g of a plate with electrodes on its faces, which is d over the free crystal's permittivity, both along its normal, is 47.7 mV m/N, along (x, y, z) = (−0.28, 0.78, 0.56). The largest shear coefficient of any cut is 13.4 pC/N in size, with the field along c, and the shear in the plane normal to the field. The crystal isn't polar, so an equal pressure on all sides gives no polarisation."]}, "run_times": {"this_property": ["r²SCAN+rVV10 finite-difference Γ-point phonons with their ground state (7 atoms, 5×5×5 k-mesh): 62 s on 16 vCPUs (AMD EPYC).", "r²SCAN DFPT permittivity and Born charges with their ground state (7 atoms, 5×5×5 k-mesh, 7×7×7 k-mesh for the density and further k-points of its own for the field's response): 99 s on 16 vCPUs (AMD EPYC).", "r²SCAN+rVV10 single point with Berry-phase polarisation, 5 runs (7 atoms, 8×8×8 k-mesh): 14 to 35 s each on 16 vCPUs (AMD EPYC), summing to 2.1 min.", "Together these used 77 vCPU-minutes."]}}